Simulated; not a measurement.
{"formula": "TlVI3", "space_group": "C2/c", "property": "orbital make-up of the electronic states", "method": {"name": "r²SCAN+U+rVV10 (U = 1 eV on V), with Löwdin's projections of the states", "program": "our DFT code", "known_error": "In our tests on eleven compounds of Cr to Ni, VASP's U, which acts on other orbitals than our DFT code's, gave the d states 1 to 9 points more of the valence edge, in one made the lowest empty state another band's, and moved the d states' centre up by up to 0.4 eV and the anion's p down by up to 0.6 in the five where those were compared, while another choice of orbitals often changes a share by 10 to 60% of itself."}, "notes": ["Our DFT code projects the states on free atoms' orbitals, made orthogonal by Löwdin's method, and our own script averages over energy, so counts and shares are approximate.", "A shell's centre is the mean energy of the middle 80% of its filled states, over all its element's atoms, and its marks are the means around their 10% and 90% points. Its count includes its share of the bonds, so a formally empty shell has one too.", "Energies are from the valence-band top, and states are counted down to −17 eV. A shell may have gaps between its marks, so its centre is a mean and needn't be a level. Weight in a distant band can pull a mark far out, and the centre too.", "The U lowers the filled states of the shell that it acts on and raises the empty ones, so these figures depend on its size.", "The shares of the highest filled and the lowest empty state are means over any states that are degenerate with them. Those within 0.3 eV can differ, since a flatter band nearby can outweigh that state.", "The rest of the states lies in shells that aren't named, such as most elements' outer s, or in no orbital, as between the atoms. Most metals' empty p shells aren't projected on, so their neighbours' counts and shares take in part of that weight.", "These states are calculated without spin–orbit coupling, which would split I 5p and Tl 6p.", "The remaining notes are on the crystal's structure and ground state.", "In our tests on five chlorides and bromides, the gap in r²SCAN with a U was up to 1.5 eV too narrow.", "With spin–orbit coupling a gap in r²SCAN+U+rVV10 is usually too narrow, so it needn't be nearer the real one than the gap without.", "r²SCAN+U+rVV10 can choose the wrong magnetic order, or give one to a crystal that really has none."], "caution": "The crystal's structure or ground state is in some doubt; see the notes after the results.", "values": {"filled_shells": {"Tl 6s": {"electrons_per_atom": 2.0, "centre_eV": -4.69, "lower_mark_eV": -5.5, "upper_mark_eV": -1.7}, "Tl 6p": {"electrons_per_atom": 0.9, "centre_eV": null, "lower_mark_eV": null, "upper_mark_eV": -1.1}, "V 3d": {"electrons_per_atom": 3.7, "centre_eV": -0.84, "lower_mark_eV": -2.9, "upper_mark_eV": -0.1}, "I 5p": {"electrons_per_atom": 5.3, "centre_eV": -2.2, "lower_mark_eV": -3.9, "upper_mark_eV": -0.9}}, "shares_within_0.3_eV_of_the_valence_band_top_percent": {"V 3d": 75, "I 5p": 23, "Tl 6p": 1, "Tl 6s": 1, "the rest": 1}, "shares_within_0.3_eV_of_the_conduction_band_bottom_percent": {"V 3d": 58, "Tl 6p": 26, "I 5p": 8, "the rest": 8}, "shares_of_the_highest_filled_state_percent": {"V 3d": 69, "I 5p": 29, "Tl 6p": 1, "the rest": 1}, "shares_of_the_lowest_empty_state_percent": {"V 3d": 57, "Tl 6p": 30, "I 5p": 5, "the rest": 8}}, "structure": {"cell": {"a": 7.641, "b": 14.013, "c": 6.858, "beta": 105.14}, "sites": [["Tl", "4e", 0, 0.2822, 0.25], ["V", "4a", 0, 0, 0], ["I", "4e", 0, 0.8341, 0.25], ["I", "8f", 0.2318, 0.4211, 0.669]], "relaxed_in": "r²SCAN+U+rVV10 (U = 1 eV on V)", "starting_structure": "a calculated one from the Alexandria database"}, "ground_state": {"method": "r²SCAN+U+rVV10", "program": "our DFT code", "energy_above_hull_meV_per_atom": 36, "magnetic_order": "antiferromagnetic"}, "notes_on_the_results": {"notes": ["Part of Tl 6p lies far down, among the s bands, which pull its lower mark down to −12.5 eV, and can pull its centre too, which comes out at −4.31 eV, so neither is given as a value.", "The remaining notes are on the crystal's structure and ground state.", "The crystal's relaxation began in space group C2/m with 10 atoms in the primitive cell, and didn't keep that symmetry.", "Another structure of this formula, one built by analogy with a form of TlMnI₃, in space group Pnma, lies 33 meV per atom below the crystal.", "The ground state's band edges weren't searched for again with spin–orbit coupling, so its gap with that may be too wide."]}, "run_times": {"this_property": ["Our DFT code, r²SCAN+U+rVV10 single point with density of states (20 atoms, 48 k-points, 288-point k-mesh for the density of states, spin-polarised): 7.2 min on 16 vCPUs (Intel Xeon)."]}}